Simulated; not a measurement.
{"formula": "Sc3TiAl4", "space_group": "P4/mmm", "property": "electric field gradients and quadrupole couplings", "method": {"name": "r²SCAN", "program": "dft", "known_error": "In our tests on 74 crystals, none a known magnet or with a U, 83 quadrupole couplings lay typically 10% from the measured ones, but small ones can be far off, and in four salts with nearly degenerate d orbitals Fe's Mössbauer splittings were mostly 1.6 to 3 times too large."}, "notes": ["The gradients are for atoms at rest. Vzz is the tensor's principal value of largest size. A coupling is the size of eQVzz/h, for the isotope's tabulated quadrupole moment Q (Stone, IAEA, INDC(NDS)-0833, 2021). A site's number counts its element's sites in the structure's order.", "The gradients are those of the magnetic state, whose order, uneven filling of the orbitals or slight distortion can give a site a gradient or an asymmetry that the structure's symmetry forbids. Where it makes a site's atoms differ, the largest is given. An NQR line leaves out the hyperfine field of that order, which would split it.", "The remaining notes are on the crystal's structure and ground state.", "r²SCAN can give a metal moments that are too large, or that the real one lacks, and can choose the wrong order."], "caution": "Some of these results are doubtful; see the notes after them.", "values": {"sites": {"Sc1": {"Vzz_1e21_V_per_m2": 0.04, "asymmetry": 0.0, "isotope": "45Sc", "quadrupole_coupling_size_MHz": 0.221, "highest_NQR_line_MHz": 0.047}, "Sc2": {"Vzz_1e21_V_per_m2": -0.86, "asymmetry": 0.0, "isotope": "45Sc", "quadrupole_coupling_size_MHz": 4.59, "highest_NQR_line_MHz": 0.984}, "Ti": {"Vzz_1e21_V_per_m2": 1.18, "asymmetry": 0.0, "isotope": "49Ti", "quadrupole_coupling_size_MHz": 7.07, "highest_NQR_line_MHz": 1.51}, "Al1": {"Vzz_1e21_V_per_m2": -0.07, "asymmetry": 0.0, "Vzz_axis": "along c", "isotope": "27Al", "quadrupole_coupling_size_MHz": 0.242, "highest_NQR_line_MHz": 0.072}, "Al2": {"Vzz_1e21_V_per_m2": 0.12, "asymmetry": 0.0, "Vzz_axis": "along c (towards a neighbouring Al)", "isotope": "27Al", "quadrupole_coupling_size_MHz": 0.428, "highest_NQR_line_MHz": 0.128}}}, "structure": {"cell": {"a": 3.359, "c": 13.051}, "sites": [["Sc", "1a", 0, 0, 0], ["Sc", "2g", 0, 0, 0.2591], ["Ti", "1b", 0, 0, 0.5], ["Al", "2h", 0.5, 0.5, 0.1297], ["Al", "2h", 0.5, 0.5, 0.392]], "relaxed_in": "r²SCAN", "starting_structure": "a calculated one from the Alexandria database"}, "ground_state": {"method": "r²SCAN", "program": "dft", "energy_above_hull_meV_per_atom": 35, "magnetic_order": "ferromagnetic", "kind_of_order_is_decided_in_this_method": false}, "notes_on_the_results": {"notes": ["By Löwdin's projections, Al1's p orbital along the axis of Vzz holds 0.84 electrons, and the two across it 0.83 each on average; Al2's p orbital along the axis of Vzz holds 0.81 electrons, and the two across it 0.84 each on average. These counts move charge from anions to cations, so they compare only between sites with like neighbours, and to about 0.03 electron. In our tests an imbalance of under 0.2 electron followed the gradient poorly.", "At Sc1, Sc2 and Ti, a coarser mesh of k-points may change the gradient by up to a quarter, or by 0.04 × 10²¹ V/m² where it is small.", "The remaining notes are on the crystal's structure and ground state.", "The magnetic order is undecided, since the lowest states are too close to rank with confidence."]}, "run_times": {"this_property": ["r²SCAN single point with electric field gradients, 2 runs (8 atoms, spin-polarised): 26 s (1,350 k-points) and 40 s (2,704 k-points) on 16 vCPUs (AMD EPYC).", "r²SCAN single point (8 atoms, 576 k-points, spin-polarised): 48 s on 4 vCPUs (AMD EPYC).", "Together these used 21 vCPU-minutes."]}}